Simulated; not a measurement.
{"formula": "Sc4RuAl3", "space_group": "P4/mmm", "property": "orbital make-up of the electronic states", "method": {"name": "r²SCAN, with Löwdin's projections of the states", "program": "our DFT code", "known_error": "In our tests on 61 crystals, our DFT code and VASP agreed within 0.05 eV on a centre and 1 point on a share nine times in ten, but another choice of orbitals often changes a share by 10 to 60% of itself, and typically moves a centre by 0.1 eV, or by 0.3 for an early metal's d and 0.7 for a metal's p."}, "notes": ["Our DFT code projects the states on free atoms' orbitals, made orthogonal by Löwdin's method, and our own script averages over energy, so counts and shares are approximate.", "A shell's centre is the mean energy of the middle 80% of its filled states, over all its element's atoms, and its marks are the means around their 10% and 90% points. Its count includes its share of the bonds, so a formally empty shell has one too.", "Energies are from the Fermi level, and states are counted down to −12 eV, or −17 for Sc 3d and Al 3p. A shell may have gaps between its marks, so its centre is a mean and needn't be a level. Weight in a distant band can pull a mark far out, and the centre too.", "Densities of states are of both spins, and are converged to about 5%, except beside narrow peaks and in dips. Those at the Fermi level are averaged over about 0.1 eV, so beside a steep edge they take in its tail.", "The rest of the states lies in shells that aren't named, such as most elements' outer s, or in no orbital, as between the atoms. Most metals' empty p shells aren't projected on, so their neighbours' counts and shares take in part of that weight.", "The d shell of Sc is wide enough to take in part of the neighbours' states, so its weight in the filled states and at the Fermi level can be too high."], "structure": {"cell": {"a": 3.308, "c": 13.53}, "sites": [["Sc", "2g", 0, 0, 0.1103], ["Sc", "2g", 0, 0, 0.3692], ["Ru", "1c", 0.5, 0.5, 0], ["Al", "1d", 0.5, 0.5, 0.5], ["Al", "2h", 0.5, 0.5, 0.2389]], "relaxed_in": "r²SCAN", "starting_structure": "a calculated one from the Alexandria database"}, "values": {"filled_shells": {"Sc 3d": {"electrons_per_atom": 1.9, "centre_eV": -1.85, "lower_mark_eV": -4.4, "upper_mark_eV": -0.4}, "Ru 4d": {"electrons_per_atom": 7.4, "centre_eV": -2.16, "lower_mark_eV": -3.3, "upper_mark_eV": -1.2}, "Al 3p": {"electrons_per_atom": 2.4, "centre_eV": -2.5, "lower_mark_eV": -5.6, "upper_mark_eV": -0.8}}, "states_at_the_fermi_level_per_eV_per_atom": 0.33, "mean_states_per_eV_per_atom_in_ranges_from_the_fermi_level": {"−1.5 to 0 eV": 0.61, "−0.3 to 0 eV": 0.39, "0 to 0.3 eV": 0.28, "0 to 1.5 eV": 0.74}, "shares_at_the_fermi_level_percent": {"Sc 3d": 69, "Al 3p": 19, "Ru 4d": 4, "the rest": 7}, "states_at_the_fermi_level_per_eV_per_atom_of_its_element": {"Sc 3d": 0.46, "Ru 4d": 0.11, "Al 3p": 0.17}}, "ground_state": {"method": "r²SCAN", "program": "our DFT code", "energy_above_hull_meV_per_atom": 2, "magnetic_order": "none"}, "notes_on_the_results": {"notes": ["Within 1.5 eV of the Fermi level the density of states, per eV and atom and averaged over about 0.1 eV, is highest (1.50) at the upper end of that range. Within 1.5 eV of the Fermi level it is lowest (0.28) at +0.20 eV."]}, "run_times": {"this_property": ["Our DFT code, r²SCAN single point with density of states (8 atoms, 363 k-points, 2,000-point k-mesh for the density of states): 13 s on 16 vCPUs (AMD EPYC)."]}}